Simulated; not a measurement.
{"formula": "Ba2MoO3F4", "space_group": "Cc", "property": "piezoelectric response", "method": {"name": "r²SCAN, from the Berry phases and stresses of strained cells, the Born charges and the vibrations at Γ, at 0 K", "program": "dft", "known_error": "In our tests of r²SCAN on three crystals like wurtzite, d₃₃ was 2 to 20% from the measured one, and a soft crystal's coefficients, or those whose electrons' and atoms' parts largely cancel, can be much further off."}, "notes": ["The coefficients are the independent ones of one domain, in Voigt's notation, with x along a and y in the plane of a and b. e is for a held strain, and d for a free crystal. Both change sign in the inverted crystal.", "The remaining notes are on the crystal's structure and ground state.", "In a wide-gap oxide of Ti, V, Nb, Ta, Mo or W, the gap in r²SCAN is typically 0 to 15% below the measured edge of absorption, by our tests."], "values": {"largest_longitudinal_e_C_per_m2": 1.67, "largest_longitudinal_d_pC_per_N": 21.5, "largest_shear_d_pC_per_N": 29.9, "size_of_hydrostatic_d_pC_per_N": 3.4, "largest_longitudinal_g_mV_m_per_N": 104, "largest_thickness_coupling_k2_percent": 12.2, "largest_shear_thickness_coupling_k2_percent": 11.7, "largest_clamped_film_e31f_C_per_m2": 0.92, "largest_harvesting_figure_GPa": 4.4, "e_C_per_m2": {"e11": -0.11, "e12": 0.22, "e13": -0.72, "e15": 0.56, "e24": 0.07, "e26": -0.11, "e31": 0.25, "e32": -0.03, "e33": 0.93, "e35": -0.64}, "d_pC_per_N": {"d11": 3.0, "d12": 5.7, "d13": -9.5, "d15": 18.8, "d24": 2.7, "d26": -3.5, "d31": -3.3, "d32": -4.1, "d33": 10.7, "d35": -21.2}, "elastic_constants_GPa": {"C11": 97.1, "C12": 47.5, "C13": 45.5, "C22": 93.4, "C23": 48.7, "C33": 109, "C44": 27.7, "C55": 29.4, "C66": 33.2, "C15": -12.9, "C25": 0.4, "C35": -5.2, "C46": 2.7}}, "structure": {"cell": {"a": 11.421, "b": 9.428, "c": 7.198, "beta": 126.12}, "sites": [["Ba", "4a", 0, 0.1163, 0], ["Ba", "4a", 0.2072, 0.3214, 0.6803], ["Mo", "4a", 0.3839, 0.0343, 0.5581], ["O", "4a", 0.0587, 0.4085, 0.1787], ["O", "4a", 0.2834, 0.1823, 0.394], ["O", "4a", 0.3688, 0.061, 0.795], ["F", "4a", 0.0011, 0.1519, 0.3771], ["F", "4a", 0.1858, 0.0817, 0.8896], ["F", "4a", 0.3176, 0.464, 0.059], ["F", "4a", 0.4613, 0.1675, 0.1899]], "relaxed_in": "r²SCAN", "starting_structure": "a calculated one from the Materials Project"}, "ground_state": {"method": "r²SCAN", "program": "dft", "energy_above_hull_meV_per_atom": 0, "magnetic_order": "none"}, "notes_on_the_results": {"notes": ["The longitudinal e is largest in size along (x, y, z) = (−0.55, 0.00, 0.84), at +1.67 C/m². Of that, −0.14 comes from the electrons with the atoms held, and +1.81 from the atoms' shifts.", "A plate's most nearly longitudinal thickness vibration has a coupling k² of up to 12.2%, with the plate's normal along (x, y, z) = (−0.52, 0.00, 0.86). Along it, the static permittivity with the cell held is 19.0, and the stiffness against stretching is 119 GPa. A shear thickness vibration's k² is up to 11.7%, with the normal along (x, y, z) = (−0.95, 0.00, 0.30). Its motion is along (x, y, z) = (0.45, 0.00, 0.89), with an e of 0.70 C/m² in size and a stiffness at zero field of 24.4 GPa. The static permittivity along that normal is 17.3.", "In a film that its substrate holds in the plane, the transverse coefficient e₃₁,f, which is the charge on its faces for a stretch in the plane, is up to 0.92 C/m² in size, with the film's normal along (x, y, z) = (−0.56, 0.00, 0.83). With that normal, e₃₁,f is −0.92 C/m² for a stretch along (x, y, z) = (0.83, 0.00, 0.56), against −0.82 for one across that. Of the −0.92, +0.11 comes from the electrons with the atoms held, and −1.03 from the atoms' shifts. The harvesting figure e₃₁,f²/ε is up to 4.4 GPa, with the normal along (x, y, z) = (−0.54, 0.00, 0.84), where e₃₁,f is 0.91 C/m² in size and the film's relative permittivity is 21.7.", "In size, the largest longitudinal d is 21.5 pC/N, along (x, y, z) = (−0.52, 0.00, 0.85). The largest voltage coefficient g of a plate with electrodes on its faces, which is d over the free crystal's permittivity, both along its normal, is 104 mV m/N, along (x, y, z) = (−0.49, 0.00, 0.87). The largest shear coefficient of any cut is 29.9 pC/N in size, with the field along (x, y, z) = (−0.92, 0.00, 0.39), and the shear in a plane that contains the field. The hydrostatic coefficient, which is the polarisation that an equal pressure on all sides gives, is 3.4 pC/N in size."]}, "run_times": {"this_property": ["r²SCAN DFPT Γ-point phonons, permittivity and Born charges with their ground state (20 atoms, 32 k-points, further k-points of its own for the field's response): 86 s on 16 vCPUs (Intel Xeon).", "r²SCAN single point with Berry-phase polarisation, 5 runs (20 atoms, 4×4×4 k-mesh): 32 to 33 s each on 4 vCPUs (Intel Xeon), summing to 2.7 min.", "r²SCAN single point with Berry-phase polarisation, 4 runs (20 atoms, 4×4×4 k-mesh): 10 to 12 s each on 16 vCPUs (AMD EPYC), summing to 45 s.", "Together these used 46 vCPU-minutes."]}}